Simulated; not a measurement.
{"formula": "K2SeBr6", "space_group": "P4/mnc", "property": "band gap", "method": {"name": "HSE06, without phonons or spin–orbit coupling, but for the values that name the coupling", "program": "dft", "known_error": "In our tests on 150 semiconductors to which it gave 1 to 4 eV, HSE06 missed the measured gap by 0.3 eV on average, and was up to about 1 eV too narrow in ionic ones."}, "notes": ["In our tests on 16 gaps under 4 eV, HSE06 with the coupling was 0.2 eV narrower than measured on average, and it can be 1 eV narrower in an ionic crystal."], "values": {"band_gap_eV": 2.47, "gap_type": "indirect", "valence_top_at": "A", "conduction_bottom_at": "R", "least_direct_gap_eV": 2.83, "least_direct_gap_at": "R", "band_gap_with_spin_orbit_eV": 2.4}, "structure": {"cell": {"a": 7.163, "c": 10.763}, "sites": [["K", "4d", 0, 0.5, 0.25], ["Se", "2a", 0, 0, 0], ["Br", "4e", 0, 0, 0.2403], ["Br", "8h", 0.2053, 0.2957, 0]], "relaxed_in": "r²SCAN+rVV10", "starting_structure": "a calculated one from the Materials Cloud three-dimensional crystals database, as copied in the data set Massive Atomic Diversity"}, "ground_state": {"method": "r²SCAN+rVV10", "program": "dft", "energy_above_hull_meV_per_atom": 0, "band_gap_eV": 2.0, "magnetic_order": "none"}, "notes_on_the_results": {"notes": ["The gap with spin–orbit coupling is HSE06's, less the 0.07 eV that the coupling takes from the gap in r²SCAN on this structure."]}, "run_times": {"this_property": ["HSE06 single point (18 atoms, 32 k-points): 23 s on 32 vCPUs (AMD EPYC).", "r²SCAN single point, 2 runs (18 atoms): 12 s (36 k-points) and 15 s (72 k-points) on 4 vCPUs (AMD EPYC).", "r²SCAN single point with band energies (18 atoms, 36 k-points, bands at 30 k-points): 11 s on 16 vCPUs (AMD EPYC).", "r²SCAN single point with band energies (18 atoms, 36 k-points, bands at 13 k-points): 17 s on 4 vCPUs (AMD EPYC).", "r²SCAN+SOC single point with band energies (18 atoms, 36 k-points, with a search for the band edges over many further k-points): 20 s on 16 vCPUs (AMD EPYC).", "Together these used 23 vCPU-minutes.", "Of these, the runs added for a study of the band edges with spin–orbit coupling (methods run: r²SCAN, r²SCAN+SOC) used 11 vCPU-minutes.", "A calculation may also rest on runs that weren't added for it."]}}